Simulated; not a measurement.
{"formula": "ThSnI6", "space_group": "P-31c", "property": "dielectric response", "method": {"name": "r²SCAN perturbation theory for the field, and r²SCAN+rVV10 finite displacements for the vibrations, at 0 K", "program": "dft", "known_error": "In our tests against measurements, in r²SCAN, electronic permittivities of main-group and closed-shell compounds were typically 4% too high (65 crystals), and static ones under 20 were 4% off (85, mostly measured at room temperature)."}, "notes": ["The indices and the reflectance, at normal incidence, hold well below the gap and above the vibrations, and the polarisability is by Clausius and Mossotti's relation. A single permittivity is a mean over directions, and the single index and the reflectance follow from the mean electronic permittivity. The principal indices are listed lowest first, and the birefringence is their spread.", "Tensors have x along a and y in the plane of a and b, and a Born tensor is that of the atom at its site's listed position, with a row for each direction of the field.", "The listed frequencies are harmonic, at Γ and transverse, with each degenerate set given once. Stability away from Γ wasn't calculated.", "The values leave out spin–orbit coupling.", "The remaining notes are on the crystal's structure and ground state.", "The gap of a halide in r²SCAN+rVV10 is typically 25 to 35% too narrow, by our tests.", "With spin–orbit coupling a gap in r²SCAN+rVV10 is usually too narrow, so it needn't be nearer the real one than the gap without."], "values": {"static_permittivity": 18.4, "electronic_permittivity": 5.64, "ionic_permittivity": 12.7, "refractive_index": 2.38, "principal_refractive_indices": [2.359, 2.359, 2.408], "birefringence": 0.049, "reflectance_below_the_gap": 0.166, "electronic_polarisability_Å3_per_formula_unit": 50.4, "static_permittivity_tensor": [[16.4, 0, 0], [0, 16.4, 0], [0, 0, 22.3]], "electronic_permittivity_tensor": [[5.56, 0, 0], [0, 5.56, 0], [0, 0, 5.8]], "born_charges_e": [{"site": "Th", "mean": 5.83, "tensor": [[5.58, 0, 0], [0, 5.58, 0], [0, 0, 6.31]]}, {"site": "Sn", "mean": 4.31, "tensor": [[4.28, 0.69, 0], [-0.69, 4.28, 0], [0, 0, 4.38]]}, {"site": "I", "mean": -1.69, "tensor": [[-0.74, 0.04, 0.03], [-0.2, -2.55, -1.77], [-0.17, -1.77, -1.78]]}], "infrared_active_frequencies_cm-1": [26, 31, 32, 44, 47, 50, 74, 78, 88, 101, 132, 134], "permittivity_that_each_adds": [0.09, 0.77, 0.4, 0.07, 0.02, 0.53, 3.83, 5.78, 0.07, 0.01, 0.79, 0.37], "other_optical_frequencies_cm-1": [27, 41, 41, 45, 48, 50, 51, 58, 65, 74, 75, 80, 103, 114, 137, 138, 139, 162], "highest_polar_longitudinal_frequency_cm-1": 161}, "structure": {"cell": {"a": 7.571, "c": 13.997}, "sites": [["Th", "2c", "1/3", "2/3", 0.25], ["Sn", "2b", 0, 0, 0], ["I", "12i", -0.0092, 0.3415, 0.1257]], "relaxed_in": "r²SCAN+rVV10", "starting_structure": "a calculated one from the Materials Project"}, "ground_state": {"method": "r²SCAN+rVV10", "program": "dft", "energy_above_hull_meV_per_atom": 39, "magnetic_order": "none"}, "notes_on_the_results": {"notes": ["Of the 12.7 that the ions add to the mean permittivity, 5.78 comes from the vibration at 78 cm⁻¹ (kinetic energy 59% Sn and 39% I) and 3.83 from that at 74 cm⁻¹ (54% Sn and 45% I). The lowest vibration that adds 0.1 or more is at 31 cm⁻¹ (75% I and 20% Sn), and adds 0.77. The polar vibrations' mean frequency, weighted by what each adds and taken over inverse squares, is 63 cm⁻¹.", "The lowest optical vibration's kinetic energy is 87% I and 13% Sn, and the highest one's 52% I and 48% Th.", "The structure's symmetry forbids piezoelectricity."]}, "run_times": {"this_property": ["r²SCAN+rVV10 finite-difference Γ-point phonons with their ground state (16 atoms, 32 k-points): 87 s on 16 vCPUs (AMD EPYC).", "r²SCAN DFPT permittivity and Born charges with their ground state (16 atoms, 32 k-points, further k-points of its own for the field's response): 35 s on 16 vCPUs (AMD EPYC).", "Together these used 33 vCPU-minutes."]}}